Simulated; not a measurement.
{"formula": "Cs2Rb2TeSe", "space_group": "P4mm", "property": "relaxed structure and formation energy", "method": {"name": "r²SCAN+rVV10", "program": "dft"}, "notes": ["A learned potential took the relaxation's first steps, and DFT finished it. No distortion of lower symmetry was looked for, except any that an order of spins or orbitals brings, so the crystal may be unstable against one.", "The values with spin–orbit coupling rest on a further run, with no atom moved. All the others leave it out.", "The hull is built from a list of measured and predicted phases of these elements, in the same method. Most of those were relaxed by a learned potential and then loosely by DFT, which in a few left the potential's cell as it was.", "The formation energy is relative to bcc Cs, bcc Rb, trigonal Te and trigonal Se.", "Our list of phases has no other structure of this formula, so none was compared.", "The gap in r²SCAN+rVV10 is typically 20 to 30% too narrow, by our tests.", "With spin–orbit coupling a gap in r²SCAN+rVV10 is usually too narrow, so it needn't be nearer the real one than the gap without."], "values": {"formation_energy_eV_per_atom": -1.239, "energy_above_hull_meV_per_atom": 42, "cohesive_energy_eV_per_atom": 2.64, "band_gap_eV": 2.08, "gap_is_direct": false, "least_direct_gap_eV": 2.11, "density_g_per_cm3": 3.59, "volume_Å3_per_atom": 49.61, "magnetic_order": "none", "formation_energy_with_spin_orbit_eV_per_atom": -1.237, "band_gap_with_spin_orbit_eV": 1.98, "least_direct_gap_with_spin_orbit_eV": 1.98, "dimensions_of_bonding": 3, "is_polar": true, "nearest_neighbours_Å": {"Rb–Se": 3.52, "Rb–Te": 3.63, "Cs–Se": 3.64}, "neighbours": {"Cs": "2 Se at 3.64 Å and 2 Te at 3.78 Å [CsSe₂Te₂ tetrahedron, angles 103 to 111°]", "Rb": "2 Se at 3.52 Å and 2 Te at 3.63 Å [RbSe₂Te₂ tetrahedron, angles 108 to 115°]", "Te": "4 Rb at 3.63 Å and 4 Cs at 3.78 Å [TeRb₄Cs₄ cube]", "Se": "4 Rb at 3.52 Å and 4 Cs at 3.64 Å [SeRb₄Cs₄ cube]"}, "lowest_mixture_of_other_formulas": [{"formula": "CsRbSe", "space_group": "Pnma", "share_of_atoms": 0.5, "formation_energy_eV_per_atom": -1.313, "structure_is_from": "Alexandria"}, {"formula": "CsRbTe", "space_group": "Pnma", "share_of_atoms": 0.5, "formation_energy_eV_per_atom": -1.248, "structure_is_from": "Alexandria"}], "energy_above_that_mixture_meV_per_atom": 42}, "structure": {"cell": {"a": 5.93, "c": 8.464}, "sites": [["Cs", "2c", 0.5, 0, 0], ["Rb", "2c", 0.5, 0, 0.4738], ["Te", "1a", 0, 0, 0.7222], ["Se", "1b", 0.5, 0.5, 0.2498]], "relaxed_in": "r²SCAN+rVV10", "before_relaxation": {"source": "a calculated one from the Open Quantum Materials Database", "space_group": "P4mm", "cell": {"a": 6.02, "c": 8.581}, "sites": [["Cs", "2c", 0.5, 0, 0], ["Rb", "2c", 0.5, 0, 0.4772], ["Te", "1a", 0, 0, 0.725], ["Se", "1b", 0.5, 0.5, 0.2493]]}}, "notes_on_the_results": {"notes": ["No moments survive from a start with parallel spins.", "The band gap is indirect, from A to Γ. The least direct gap lies at Γ."], "on_the_method": {"known_error": "On compounds with a large volume per atom in our tests, it missed measured formation enthalpies by 0.06 eV per atom and volumes by 1.7% on average. Its competing phases and elements may have used any of our builds. Put on one zero, their energies agreed within 0.13 meV per atom in nine of ten, but about one magnetic run in fifty ended in another state."}}, "run_times": {"relaxation_and_ground_state": ["The learned potential PET-MAD, first guess at the structure, which DFT may not use (6 atoms): 10 s on 4 vCPUs (AMD EPYC).", "r²SCAN+rVV10 single point, 2 runs (6 atoms, 36 k-points): 20 s (spin-polarised) and 20 s on 4 vCPUs (Intel Xeon).", "r²SCAN+rVV10 relaxation (6 atoms, 36 k-points, 5 steps): 14 s on 4 vCPUs (Intel Xeon).", "r²SCAN+rVV10 relaxation (6 atoms, 150 k-points, 2 steps): 6 s on 16 vCPUs (Intel Xeon).", "r²SCAN+rVV10 single point with band energies, 3 runs (6 atoms, 36 k-points): from 9 s (bands at 12 k-points) to 40 s (bands at 41 k-points) on 4 vCPUs (Intel Xeon), summing to 72 s.", "r²SCAN+rVV10+SOC single point with band energies, 2 runs (6 atoms, 36 k-points): 11 s (with a search for the band edges over many further k-points) and 13 s (bands at 11 k-points) on 16 vCPUs (Intel Xeon).", "Together these used 17 vCPU-minutes."]}}